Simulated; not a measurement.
{"formula": "Sr2Sb2O2Se3", "space_group": "C2/m", "property": "point defect", "of": {"defect": "F on Se's site", "site": ["Se", "4i", 0.3686, 0, 0.2966]}, "method": {"name": "HSE06 supercell at one k-point, with the atoms held where r²SCAN left them after a search in PBEsol, and corrected for its size", "program": "VASP 6.6.1, with our DFT code for the band gap and the permittivities, our DFT code for the step to the valence-band top, and pydefect 0.10.1 for the correction", "known_error": "Twenty donors' levels were 0.13 eV from measured ones on average, but the eight deeper than 0.1 eV were 0.3 off and the worst 1.2. Any check of this hybrid's levels against measurement, here or in the notes, used r²SCAN's step from the supercell's highest filled level to the valence-band top. None was repeated with the hybrid's own step, which is used here. That step is calculated in our DFT code, and is taken to be the same in VASP."}, "notes": ["Only the nearest neighbours are listed, so longer bonds may be left out.", "The remaining notes are on the crystal's structure and ground state.", "A measured crystal that otherwise matches it is reported with a distortion to a lower symmetry, which the calculated one lacks."], "caution": "Some of these results are doubtful; see the notes after them.", "structure": {"cell": {"a": 13.394, "b": 4.036, "c": 9.561, "beta": 123.43}, "sites": [["Sr", "4i", 0.1021, 0, 0.3938], ["Sb", "4i", 0.3082, 0, 0.8553], ["O", "4i", 0.3137, 0, 0.6547], ["Se", "2a", 0, 0, 0], ["Se", "4i", 0.3686, 0, 0.2966]], "relaxed_in": "r²SCAN", "starting_structure": "a calculated one from the Alexandria database"}, "values": {"host_band_gap_eV": 1.16, "stable_charges": [1, -1], "transition_levels": [{"charges": "+1/-1", "above_valence_band_eV": 0.59, "below_conduction_band_eV": 0.57}]}, "ground_state": {"method": "r²SCAN", "program": "our DFT code", "energy_above_hull_meV_per_atom": 0, "magnetic_order": "none"}, "notes_on_the_results": {"notes": ["By its imaginary polar vibration the perfect crystal would distort at 0 K, and these numbers are for the undistorted form.", "Charges from +1 to −1 were calculated, in a supercell of 54 atoms whose images lie 10.1 Å apart. There, at one mean-value k-point, away from Γ, VASP relaxed twelve defect structures with PBEsol, and then, with r²SCAN, the best at each charge that the defect held. A relaxation stops, often at its first step in the second functional, once it is predicted to gain under 4 meV more in the first or 8 meV in the second, and that gain is counted. One that runs out of steps may have up to 50 meV left. The size correction (after Kumagai and Oba) uses a static permittivity taken as 9 to over 200 by axis. In our DFT code's perturbation theory with r²SCAN a polar vibration is imaginary, at 20i cm⁻¹, so the crystal has no static permittivity of its own, and that vibration is taken as real and very soft. Of two sites it is on the one that is lowest at a charge of +1, by 0.63 eV in PBEsol. Its other charges were started only there, and on another site its levels may differ.", "VASP then ran HSE06 on two of the defect's structures and on the perfect cell, with the atoms held. Those are the states that were stable in r²SCAN or might become so, and the hybrid hasn't tested any other charge. The valence-band top is the perfect cell's highest level, moved by HSE06's own step from its k-point to the true top, and the gap of 1.2 eV is HSE06's by our DFT code. These values leave out spin–orbit coupling, which narrows the ground state's gap by 0.06 eV. The step from the perfect cell's highest filled level to the valence-band top is 0.39 eV, by two HSE06 runs in our DFT code on r²SCAN's structures: the perfect supercell at its one k-point, and the crystal's own cell on a k-mesh. Having only one k-point shifts that level, usually downwards through the exact exchange, and counting the step from it cancels that error.", "As the Fermi level rises through the gap, the defect's charge goes from +1 to −1. (+1/−1) lies 0.59 eV above the valence-band top and 0.57 eV below the conduction-band bottom. It takes more than one electron at once (negative U), and there the charge 0 lies 0.57 eV higher by a hydrogen-like estimate.", "Counting from the valence-band top, the study from r²SCAN's energies, in the same gap, has (+1/−1) unsettled at 0.56 eV. That study's figures are by VASP.", "At a charge of +1, it has 2 Sr at 2.47 to 2.50 Å, 1 Sb at 2.47 Å and 1 O at 2.86 Å, where Se had 2 Sb at 2.83 Å, 4 Sr at 3.39 to 3.42 Å and 2 O at 3.39 Å (of which 2 Sr are now 4.06 to 4.25 Å away, 1 Sb is now 4.15 Å away and 1 O is now 4.17 Å away), and lies 1.4 Å off the site. At a charge of −1, it has 2 Sr at 2.42 to 2.45 Å, 1 Sb at 2.44 Å and 1 O at 2.91 Å, where Se had 2 Sb at 2.83 Å, 4 Sr at 3.39 to 3.42 Å and 2 O at 3.39 Å (of which 2 Sr are now 4.03 to 4.20 Å away, 1 Sb is now 3.93 Å away and 1 O is now 4.30 Å away), and lies 1.5 Å off the site.", "Not every starting structure settled in the search for a distortion that traps a hole at a charge of −1, so a lower state at a charge of 0 may have been missed.", "The remaining notes are on the crystal's structure and ground state.", "Without spin–orbit coupling, a narrow gap in r²SCAN of a compound of Sb, Te, Hg or Tl can be too wide as well as too narrow."]}, "run_times": {"this_property": ["Our DFT code, r²SCAN single point (9 atoms, 48 k-points): 8 s on 4 vCPUs (Intel Xeon).", "Our DFT code, HSE06 single point with band energies (9 atoms, 81 k-points, bands at 6 k-points): 87 s on 16 vCPUs (AMD EPYC).", "Our DFT code, r²SCAN single point with band energies (9 atoms, 108 k-points, bands at 4 k-points): 9 s on 4 vCPUs (AMD EPYC).", "Our DFT code, r²SCAN DFPT Γ-point phonons, permittivity and Born charges with their ground state (9 atoms, 108 k-points, 375-point k-mesh for the density and further k-points of its own for the field's response): 7.3 min on 16 vCPUs (Intel Xeon).", "Our DFT code, r²SCAN DFPT Γ-point phonons with their ground state (9 atoms, 432 k-points): 4.2 min on 16 vCPUs (Intel Xeon).", "pydefect, finite-size charge corrections, 13 runs: 2 to 6 s each on 4 vCPUs, summing to 45 s.", "Our DFT code, HSE06 single point of the perfect supercell for the step to the valence-band top (54 atoms, 1 k-point): 34 s on 16 vCPUs (Intel Xeon).", "Our DFT code, HSE06 single point with band edges for the step to the valence-band top (9 atoms, 112 k-points): 68 s on 16 vCPUs (Intel Xeon).", "Its runs, timed or not, include those on the perfect crystal, and the semilocal search for the defect's structures."]}}